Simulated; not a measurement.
{"formula": "NH4Sm(C2O4)(SO4)·H2O", "space_group": "P2_1/c", "property": "orbital make-up of the electronic states", "method": {"name": "r²SCAN+rVV10, with Löwdin's projections of the states", "program": "our DFT code", "known_error": "In our tests on 61 crystals, our DFT code and VASP agreed within 0.05 eV on a centre and 1 point on a share nine times in ten, but another choice of orbitals often changes a share by 10 to 60% of itself, and typically moves a centre by 0.1 eV, or by 0.3 for an early metal's d and 0.7 for a metal's p."}, "notes": ["Our DFT code projects the states on free atoms' orbitals, made orthogonal by Löwdin's method, and our own script averages over energy, so counts and shares are approximate.", "A shell's centre is the mean energy of the middle 80% of its filled states, over all its element's atoms, and its marks are the means around their 10% and 90% points. Its count includes its share of the bonds, so a formally empty shell has one too.", "Energies are from the valence-band top, and states are counted down to −12 eV. A shell may have gaps between its marks, so its centre is a mean and needn't be a level. Weight in a distant band can pull a mark far out, and the centre too.", "The shares of the highest filled and the lowest empty state are means over any states that are degenerate with them. Those within 0.3 eV can differ, since a flatter band nearby can outweigh that state.", "The rest of the states lies in shells that aren't named, such as most elements' outer s, or in no orbital, as between the atoms. Most metals' empty p shells aren't projected on, so their neighbours' counts and shares take in part of that weight.", "The d shell of Sm is wide enough to take in part of the neighbours' states, so its weight in the filled states can be too high.", "The remaining notes are on the crystal's structure and ground state.", "Sm is calculated as trivalent, with its 4f electrons held in the core, so their moment and levels are left out. Its PAW file is pslibrary's, regenerated with an added f projector that was set by agreement with VASP.", "Sm's empty 4f level may really lie below the conduction band, and narrow the gap.", "The gap in r²SCAN+rVV10 is usually too narrow, unless a real 4f level lies inside it."], "caution": "Some of these results are doubtful; see the notes after them.", "values": {"filled_shells": {"N 2p": {"electrons_per_atom": 4.2, "centre_eV": -7.0, "lower_mark_eV": -7.5, "upper_mark_eV": -5.1}, "H 1s": {"electrons_per_atom": 0.4, "centre_eV": -7.14, "lower_mark_eV": -7.8, "upper_mark_eV": -5.5}, "Sm 5d": {"electrons_per_atom": 1.2, "centre_eV": -4.01, "lower_mark_eV": -7.6, "upper_mark_eV": -0.8}, "C 2p": {"electrons_per_atom": 1.8, "centre_eV": -6.3, "lower_mark_eV": -10.6, "upper_mark_eV": -2.6}, "S 3p": {"electrons_per_atom": 1.2, "centre_eV": -5.8, "lower_mark_eV": -6.7, "upper_mark_eV": -3.7}, "O 2p": {"electrons_per_atom": 4.8, "centre_eV": -2.93, "lower_mark_eV": -6.8, "upper_mark_eV": -0.3}}, "shares_within_0.3_eV_of_the_valence_band_top_percent": {"O 2p": 94, "C 2p": 2, "Sm 5d": 1, "N 2p": 1, "the rest": 2}, "shares_within_0.3_eV_of_the_conduction_band_bottom_percent": {"C 2p": 47, "O 2p": 41, "Sm 5d": 6, "H 1s": 1, "the rest": 4}, "shares_of_the_highest_filled_state_percent": {"O 2p": 99, "the rest": 1}, "shares_of_the_lowest_empty_state_percent": {"C 2p": 47, "O 2p": 38, "Sm 5d": 7, "H 1s": 3, "the rest": 5}}, "structure": {"cell": {"a": 6.602, "b": 8.639, "c": 14.654, "beta": 112.88}, "sites": [["N", "4e", 0.038, 0.1511, 0.3054], ["H", "4e", 0.0337, 0.5915, 0.2592], ["H", "4e", 0.1497, 0.0801, 0.3565], ["H", "4e", 0.0364, 0.0323, 0.9208], ["H", "4e", 0.0825, 0.6823, 0.1691], ["H", "4e", 0.1152, 0.2455, 0.291], ["H", "4e", 0.2708, 0.0286, 0.9195], ["Sm", "4e", 0.3297, 0.2442, 0.5861], ["C", "4e", 0.3649, 0.5331, 0.7322], ["C", "4e", 0.4158, 0.0387, 0.7811], ["S", "4e", 0.2667, 0.6671, 0.0276], ["O", "4e", 0.0567, 0.7398, 0.9636], ["O", "4e", 0.1788, 0.084, 0.9476], ["O", "4e", 0.2171, 0.0489, 0.1704], ["O", "4e", 0.2549, 0.0014, 0.5043], ["O", "4e", 0.2704, 0.129, 0.727], ["O", "4e", 0.3071, 0.6893, 0.1328], ["O", "4e", 0.3494, 0.6072, 0.8024], ["O", "4e", 0.3978, 0.5503, 0.3457], ["O", "4e", 0.4475, 0.7394, 1.0072]], "relaxed_in": "r²SCAN+rVV10", "starting_structure": "a calculated one from the Materials Project"}, "ground_state": {"method": "r²SCAN+rVV10", "program": "our DFT code", "energy_above_hull_meV_per_atom": 13, "magnetic_order_without_4f_moments": "none"}, "notes_on_the_results": {"notes": ["What a shell has below the lowest energy that is counted, as in the 2s bands of N, O and F, is left out, so its count can be short. That limit may run through a band here, so the marks and centres of C 2p may depend on it."]}, "run_times": {"this_property": ["Our DFT code, r²SCAN+rVV10 single point with density of states (80 atoms, 36 k-points, 252-point k-mesh for the density of states): 2.9 min on 16 vCPUs (AMD EPYC)."]}}